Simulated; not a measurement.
{"formula": "Sc3Al5O12", "space_group": "Ia-3d", "property": "relaxed structure and formation energy", "method": {"name": "r²SCAN", "program": "dft", "known_error": "On oxides and halides in our tests, it missed measured formation enthalpies by 0.07 eV per atom and volumes by 1% on average. Its competing phases and elements may have used one too. Put on one zero, their energies agreed within 0.13 meV per atom in nine of ten, but about one magnetic run in fifty ended in another state."}, "notes": ["A learned potential took the relaxation's first steps, and DFT finished it. No distortion of lower symmetry was looked for, except any that an order of spins or orbitals brings, so the crystal may be unstable against one.", "The hull is built from a list of measured and predicted phases of these elements, in the same method. Most of those were relaxed by a learned potential and then loosely by DFT, which in a few left the potential's cell as it was.", "In our tests the cohesive energies of 22 transition metals missed by 0.4 eV per atom on average, and a compound carries its elements' errors in proportion.", "A label such as Al1 counts that element's sites, in the structure's order.", "The formation energy is relative to hcp Sc (ferromagnetic in r²SCAN, unlike the real metal; the moments lower that metal by about 40 meV per Sc atom), fcc Al and O₂ molecules.", "Our list of phases has no other structure of this formula, so none was compared.", "The gap in r²SCAN is typically 20 to 30% too narrow, by our tests."], "structure": {"cell": {"a": 11.671}, "sites": [["Sc", "24c", 0.125, 0, 0.25], ["Al", "16a", 0, 0, 0], ["Al", "24d", 0.375, 0, 0.25], ["O", "96h", 0.0273, 0.0547, 0.6508]], "relaxed_in": "r²SCAN", "before_relaxation": {"source": "a calculated one from the Alexandria database", "space_group": "Ia-3d", "cell": {"a": 11.781}, "sites": [["Sc", "24c", 0.125, 0, 0.25], ["Al", "16a", 0, 0, 0], ["Al", "24d", 0.375, 0, 0.25], ["O", "96h", 0.0271, 0.0545, 0.6508]]}}, "values": {"formation_energy_eV_per_atom": -3.488, "energy_above_hull_meV_per_atom": 27, "cohesive_energy_eV_per_atom": 6.69, "band_gap_eV": 4.53, "gap_is_direct": false, "least_direct_gap_eV": 4.55, "density_g_per_cm3": 3.86, "volume_Å3_per_atom": 9.94, "magnetic_order": "none", "dimensions_of_bonding": 3, "is_polar": false, "nearest_neighbours_Å": {"Al–O": 1.75, "Sc–O": 2.22}, "neighbours": {"Sc": "8 O (4 at 2.22 and 4 at 2.32 Å)", "Al1": "6 O at 1.90 Å [AlO₆ octahedron, angles 84 to 96°]", "Al2": "4 O at 1.75 Å [AlO₄ tetrahedron, angles 98 to 115°]", "O": "2 Al at 1.75 and 1.90 Å (127° apart) and 2 Sc at 2.22 and 2.32 Å"}, "shortest_distances_of_other_pairs_Å": {"Sc–Al": 2.92, "Al–Al": 3.26, "Sc–Sc": 3.57}, "lowest_mixture_of_other_formulas": [{"formula": "Al2O3", "space_group": "R-3c", "share_of_atoms": 0.5, "formation_energy_eV_per_atom": -3.308, "structure_is_from": "the Materials Project"}, {"formula": "Sc3AlO6", "space_group": "R-3", "share_of_atoms": 0.5, "formation_energy_eV_per_atom": -3.721, "structure_is_from": "Alexandria"}], "energy_above_that_mixture_meV_per_atom": 27}, "notes_on_the_results": {"notes": ["Through its 8 O, Sc shares edges with 4 Sc and 6 Al, and corners with 4 Al. Through its 6 O, Al1 shares edges with 6 Sc, and corners with 6 Al (Al–O–Al 127°). Through its 4 O, Al2 shares edges with 2 Sc, and corners with 4 Sc and 4 Al (Al–O–Al 127°).", "No moments survive from a start with parallel spins.", "The band gap is indirect, from H to Γ. The least direct gap lies at Γ."]}, "run_times": {"relaxation_and_ground_state": ["The learned potential PET-MAD, first guess at the structure, which DFT may not use (80 atoms): 23 s on 4 vCPUs (AMD EPYC).", "r²SCAN single point, 2 runs (80 atoms): 51 s (3×3×3 k-mesh, spin-polarised) and 73 s (4×4×4 k-mesh) on 4 vCPUs (Intel Xeon).", "r²SCAN relaxation (80 atoms, 3×3×3 k-mesh, 5 steps): 1.9 min on 4 vCPUs (AMD EPYC 7R43).", "r²SCAN single point with band energies, 3 runs (80 atoms, 3×3×3 k-mesh): from 20 s (bands at 4 k-points) to 53 s (bands at 8 k-points) on 4 vCPUs, summing to 97 s.", "Together these used 24 vCPU-minutes."]}}